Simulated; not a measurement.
{"formula": "Sr2MgAg3Bi4", "space_group": "P-4m2", "property": "electric field gradients and quadrupole couplings", "method": {"name": "r²SCAN+rVV10", "program": "dft", "known_error": "In our tests on 74 crystals, 83 quadrupole couplings of various elements lay typically 10% from the measured ones, and within 25% four times in five, though small ones can be far off."}, "notes": ["The gradients are for atoms at rest. Vzz is the tensor's principal value of largest size. A coupling is the size of eQVzz/h, for the isotope's tabulated quadrupole moment Q (Stone, IAEA, INDC(NDS)-0833, 2021, and for Bi arXiv:2503.19488). A site's number counts its element's sites in the structure's order. The gradients are calculated with harder PAW data than usual, which can change the gradients at elements other than Bi by about a tenth.", "Spin–orbit coupling is left out, which can move the gradients at and beside Bi. In our tests it moved some heavy elements' by next to nothing, and Bi's in Bi₂Se₃ by over half."], "caution": "Some of these results are doubtful; see the notes after them.", "structure": {"cell": {"a": 4.819, "c": 12.242}, "sites": [["Sr", "2g", 0, 0.5, 0.2605], ["Mg", "1a", 0, 0, 0], ["Ag", "1b", 0.5, 0.5, 0], ["Ag", "2g", 0, 0.5, 0.6368], ["Bi", "1c", 0.5, 0.5, 0.5], ["Bi", "1d", 0, 0, 0.5], ["Bi", "2g", 0, 0.5, 0.8616]], "relaxed_in": "r²SCAN+rVV10", "starting_structure": "a calculated one from the Alexandria database"}, "values": {"sites": {"Sr": {"Vzz_1e21_V_per_m2": 1.29, "asymmetry": 0.03, "isotope": "87Sr", "quadrupole_coupling_size_MHz": 9.52, "highest_NQR_line_MHz": 1.59}, "Mg": {"Vzz_1e21_V_per_m2": -0.39, "asymmetry": 0.0, "isotope": "25Mg", "quadrupole_coupling_size_MHz": 1.86, "highest_NQR_line_MHz": 0.559}, "Ag1": {"Vzz_1e21_V_per_m2": -1.61, "asymmetry": 0.0}, "Ag2": {"Vzz_1e21_V_per_m2": -3.95, "asymmetry": 0.07}, "Bi1": {"Vzz_1e21_V_per_m2": -49.0, "asymmetry": 0.0, "Vzz_axis": "along c", "isotope": "209Bi", "quadrupole_coupling_size_MHz": 500, "highest_NQR_line_MHz": 83.4}, "Bi2": {"Vzz_1e21_V_per_m2": -48.0, "asymmetry": 0.0, "Vzz_axis": "along c", "isotope": "209Bi", "quadrupole_coupling_size_MHz": 489, "highest_NQR_line_MHz": 81.6}, "Bi3": {"Vzz_1e21_V_per_m2": -13.6, "asymmetry": 0.72, "Vzz_axis": "at right angles to c", "isotope": "209Bi", "quadrupole_coupling_size_MHz": 139, "highest_NQR_line_MHz": 22.2}}}, "ground_state": {"method": "r²SCAN+rVV10", "program": "dft", "energy_above_hull_meV_per_atom": 71, "magnetic_order": "none"}, "notes_on_the_results": {"notes": ["By Löwdin's projections, Bi1's p orbital along the axis of Vzz holds 1.39 electrons, and the two across it 1.09 each on average; Bi2's p orbital along the axis of Vzz holds 1.39 electrons, and the two across it 1.10 each on average; Bi3's p orbital along the axis of Vzz holds 1.49 electrons, and the two across it 1.41 each on average. These counts move charge from anions to cations, so they compare only between sites with like neighbours, and to about 0.03 electron. In our tests such counts followed large changes of a gradient, but not always those of about 10%.", "At Sr, Mg, Ag1 and Ag2, a coarser mesh of k-points may change the gradient by up to a quarter, or by 0.04 × 10²¹ V/m² where it is small."]}, "run_times": {"this_property": ["r²SCAN+rVV10 single point with electric field gradients, 2 runs (10 atoms, 800 eV cutoff): 58 s (726 k-points) and 88 s (1,440 k-points) on 16 vCPUs (AMD EPYC).", "r²SCAN+rVV10 single point (10 atoms, 300 k-points): 51 s on 4 vCPUs (AMD EPYC).", "Together these used 42 vCPU-minutes."]}}